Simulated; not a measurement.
{"formula": "ZrNbTe3", "space_group": "C2/m", "property": "relaxed structure and formation energy", "method": {"name": "r²SCAN+rVV10", "program": "our DFT code"}, "notes": ["A learned potential took the relaxation's first steps, and DFT finished it. No distortion of lower symmetry was looked for, except any that an order of spins or orbitals brings, so the crystal may be unstable against one.", "The values with spin–orbit coupling rest on a further run, with no atom moved. All the others leave it out.", "The hull is built from a list of measured and predicted phases of these elements, in the same method. Most of those were relaxed by a learned potential and then loosely by DFT, which in a few left the potential's cell as it was.", "In our tests the cohesive energies of 22 transition metals missed by 0.4 eV per atom on average, and a compound carries its elements' errors in proportion.", "The states at the Fermi level are averaged over about 0.1 eV.", "A label such as Te1 counts that element's sites, in the structure's order.", "The formation energy is relative to ω-Zr (lower in r²SCAN+rVV10 than its usual form), bcc Nb and trigonal Te.", "Our list of phases has no other structure of this formula, so none was compared."], "structure": {"cell": {"a": 14.675, "b": 3.769, "c": 10.689, "beta": 122.8}, "sites": [["Zr", "4i", 0.079, 0, 0.42], ["Nb", "4i", 0.2587, 0, 0.903], ["Te", "4i", 0.0817, 0, 0.9314], ["Te", "4i", 0.3199, 0, 0.6789], ["Te", "4i", 0.392, 0, 0.3368]], "relaxed_in": "r²SCAN+rVV10", "before_relaxation": {"source": "a calculated one from the Alexandria database", "space_group": "C2/m", "cell": {"a": 14.803, "b": 3.767, "c": 10.749, "beta": 122.87}, "sites": [["Zr", "4i", 0.0789, 0, 0.4204], ["Nb", "4i", 0.2582, 0, 0.9018], ["Te", "4i", 0.0815, 0, 0.9309], ["Te", "4i", 0.3183, 0, 0.678], ["Te", "4i", 0.3921, 0, 0.3367]]}}, "values": {"formation_energy_eV_per_atom": -0.789, "energy_above_hull_meV_per_atom": 50, "cohesive_energy_eV_per_atom": 4.84, "band_gap_eV": 0.0, "states_at_fermi_level_per_eV_per_atom": 0.28, "unenhanced_sommerfeld_coefficient_mJ_per_K2_per_mol_of_atoms": 0.66, "density_g_per_cm3": 7.58, "volume_Å3_per_atom": 24.85, "magnetic_order": "none", "formation_energy_with_spin_orbit_eV_per_atom": -0.781, "band_gap_with_spin_orbit_eV": 0.0, "states_at_fermi_level_with_spin_orbit_per_eV_per_atom": 0.31, "dimensions_of_bonding": 3, "is_polar": false, "nearest_neighbours_Å": {"Nb–Te": 2.77, "Zr–Te": 2.93}, "neighbours": {"Zr": "8 Te at 2.93 to 3.17 Å and 3 Zr (1 at 3.55 and 2 at 3.77 Å)", "Nb": "6 Te (3 at 2.77 and 3 at 2.98 Å) and 2 Nb at 2.91 Å [NbTe₆ octahedron, angles 73 to 117°]", "Te1": "3 Nb at 2.77 Å and 1 Zr at 3.17 Å", "Te2": "3 Zr (2 at 2.93 and 1 at 3.09 Å) and 1 Nb at 2.98 Å", "Te3": "2 Nb at 2.98 Å, 4 Zr (2 at 3.04 and 2 at 3.05 Å) and 1 Te at 3.20 Å"}, "lowest_mixture_of_other_formulas": [{"formula": "ZrTe2", "space_group": "P-3m1", "share_of_atoms": 0.6, "formation_energy_eV_per_atom": -1.057, "structure_is_from": "the Materials Project"}, {"formula": "Nb9Te8", "space_group": "P1", "share_of_atoms": 0.283, "formation_energy_eV_per_atom": -0.492, "structure_is_by_analogy": true}, {"formula": "Nb3Te4", "space_group": "P6_3/m", "share_of_atoms": 0.117, "formation_energy_eV_per_atom": -0.561, "structure_is_from": "the Materials Project"}], "energy_above_that_mixture_meV_per_atom": 50}, "repeats": [{"of": "relaxation and ground state", "report": ["VASP relaxed ZrNbTe₃ again in r²SCAN+rVV10, from our DFT code's structure but with its own starting spins, with VASP's own PAW files and energies of the elements. Our DFT code's values are in brackets.", "It has space group C2/m, with a = 14.683 Å (14.675 Å), b = 3.776 Å (3.769 Å), c = 10.697 Å (10.689 Å), β = 122.79° (122.80°), and no atom shifted by more than 0.008 Å within the cell.", "Formation energy: −0.783 eV per atom (−0.789).", "Volume: 24.93 Å³ per atom (24.85).", "Gap: 0.00 eV (0.00)."], "run_times": {"this_calculation": ["The learned potential PET-OMat, finite-difference Hessian to precondition DFT's relaxation, 2 runs (10 atoms): 8 to 9 s each on 4 vCPUs (Intel Xeon)."]}}], "notes_on_the_results": {"notes": ["Through its 8 Te, Zr shares faces with 3 Zr and 2 Nb, edges with 4 Zr, and corners with 8 Nb. Through its 6 Te, Nb shares faces with 2 Zr, edges with 4 Nb, and corners with 8 Zr.", "No lower state came from starting with parallel or opposed spins.", "Its electrons could fill whole bands, but these overlap the next by at least 0.97 eV."], "on_the_method": {"known_error": "On compounds with a large volume per atom in our tests, it missed measured formation enthalpies by 0.06 eV per atom and volumes by 1.7% on average. Its competing phases and elements may have used any of our builds. Put on one zero, their energies agreed within 0.13 meV per atom in nine of ten, but about one magnetic run in fifty ended in another state."}}, "run_times": {"relaxation_and_ground_state": ["The learned potential PET-MAD, first guess at the structure, which DFT may not use (10 atoms): 10 s on 4 vCPUs (Intel Xeon).", "Our DFT code, r²SCAN+rVV10 single point, 2 runs (10 atoms): 14 s (144 k-points, light settings) and 19 s (40 k-points, spin-polarised) on 4 vCPUs (AMD EPYC).", "Our DFT code, r²SCAN+rVV10 single point, 10 runs: from 7 s (10 atoms, 160 k-points, light settings) to 32 s (20 atoms, 72 k-points, spin-polarised, light settings) on 16 vCPUs (AMD EPYC), summing to 2.6 min.", "Our DFT code, r²SCAN+rVV10 relaxation (10 atoms, 160 k-points, 6 steps): 15 s on 16 vCPUs (AMD EPYC).", "Our DFT code, r²SCAN+rVV10 single point with band energies (10 atoms, 225 k-points, bands at 239 k-points): 15 s on 16 vCPUs (AMD EPYC).", "Our DFT code, r²SCAN+rVV10 single point with density of states (10 atoms, 108 k-points, 864-point k-mesh for the density of states): 12 s on 16 vCPUs (AMD EPYC).", "Our DFT code, r²SCAN+rVV10+SOC single point with density of states (10 atoms, 108 k-points, 864-point k-mesh for the density of states): 52 s on 16 vCPUs (AMD EPYC).", "Together these used 70 vCPU-minutes."]}}